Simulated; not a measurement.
{"formula": "La3Pd4As4", "space_group": "Immm", "property": "optical response and colour of a metal", "method": {"name": "r²SCAN", "program": "dft", "known_error": "In our tests on 21 metals, its reflectance near 633 nm missed the measured one by 4 percentage points in the median, but by 19 to 28 in copper, TiN and AuAl₂, and in an earlier test by 38 in VN."}, "notes": ["The spectrum is that of independent particles, without local fields or spin–orbit coupling. The free electrons' damping isn't calculated, but taken as 0.1 eV. The transitions between bands are smeared by 0.1 eV, and their lifetimes, which would smooth peaks and dips, are left out.", "A reflectance is a flat surface's at normal incidence, and the colour is that of its mirror reflection in daylight. They and ε are means over polarisations. The film is free-standing and has that mean ε, and the sunlight is AM1.5G. The sphere is far smaller than the wavelength, and a value for a range is a mean over photon energy.", "r²SCAN misplaces the f levels of La, so the transitions from or to them are unreliable.", "The lowest plasmon is taken as the first energy at which ε₁ rises through zero with an ε₂ under 2, or under 5 if that zero is sharp. The strongest peak of energy loss can lie far higher. Over 8 eV ε₁ often grazes zero, so the plasmon can be many eV wide, and another zero could have counted. Its energy hasn't been tested against measurement."], "structure": {"cell": {"a": 4.243, "b": 4.354, "c": 25.323}, "sites": [["La", "2a", 0, 0, 0], ["La", "4j", 0.5, 0, 0.3482], ["Pd", "4i", 0, 0, 0.2519], ["Pd", "4j", 0.5, 0, 0.0949], ["As", "4i", 0, 0, 0.4493], ["As", "4j", 0.5, 0, 0.1929]], "relaxed_in": "r²SCAN", "starting_structure": "a calculated one from the Alexandria database"}, "values": {"unscreened_plasma_energy_of_free_electrons_eV": 2.46, "least_unscreened_plasma_energy_over_polarisations_eV": 1.21, "polarisation_of_plasmon_and_onset": "along a", "lowest_plasmon_eV": 12.88, "interband_onset_eV": null, "reflectance_percent": {"450 nm": 40, "550 nm": 44, "633 nm": 46, "650 nm": 46}, "permittivity_at_633_nm": {"ε1": 4.9, "ε2": 15}, "interband_ε2": {"0.5 eV": 31, "0.75 eV": 30, "1 eV": 23, "1.25 eV": 21, "1.5 eV": 14, "2 eV": 15, "3 eV": 12, "5 eV": 8.5}, "colour_CIELAB": {"L*": 72, "a*": 2, "b*": 5, "C*": 6}, "sunlight_absorbed_by_an_opaque_piece_percent": 54, "daylight_through_a_10_nm_film_percent": 35, "width_of_hyperbolic_range_eV": 0.21, "absorption_of_a_small_sphere_in_water_um2_per_um3": {"400 to 700 nm": 14, "700 to 1350 nm": 6.3}, "mean_interband_ε2_from_800_to_2500_nm": 24}, "ground_state": {"method": "r²SCAN", "program": "dft", "energy_above_hull_meV_per_atom": 35, "magnetic_order": "none"}, "notes_on_the_results": {"notes": ["The free electrons' plasma energy is 2.46 eV (2.9 along a, 2.9 along b and 1.2 along c). The plasmon is given for light polarised along a, where the crystal conducts best. That polarisation's ε₁ first rises through zero at 0.80 eV, but with an ε₂ of 12 that is too damped to count as a plasmon. The lowest zero that is sharp, or has little loss, is the plasmon at 12.88 eV.", "Up to 8 eV, the mean ε₂ of the transitions between bands has a local peak of 12 at 3.0 eV. For light polarised along a, the ε₂ of the transitions between bands is already over 1 at 0.3 eV, the lowest energy that is looked at, so no onset is given. A clear window, in which it stays under 1 just above the plasmon, is looked for only where the plasmon lies under 5 eV.", "At 633 nm, by axis, ε is 10 + 8.4i along a, 9.5 + 17i along b and −4.9 + 19i along c. Depending on the polarisation, it reflects 35% along a, 45% along b and 59% along c, a contrast of 24 points.", "The absorption of a small sphere of it in water has no strong, clear peak between 0.5 and 5 eV, but rises to 46 μm² per μm³ by 5 eV. The sphere's plasmon needs ε₁ near −3.5 and a small ε₂.", "From 0.3 eV, the lowest energy that is looked at, to 0.51 eV the crystal is hyperbolic: ε₁ is negative for one polarisation and positive for another, and in both larger in size than ε₂. The loss matters least at 0.44 eV, where ε is −38 + 30i along a, −19 + 38i along b and 61 + 47i along c. Its upper end is set by the positive ε₁, and just beyond it ε is 54 + 55i along c."]}, "run_times": {"this_property": ["r²SCAN single point with independent-particle optics (11 atoms, 240 k-points, 207 bands, k·p interpolation between the k-points): 4.9 min on 4 vCPUs (AMD EPYC)."]}}